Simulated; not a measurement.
{"formula": "BaSc2O(BO3)2", "space_group": "R32", "property": "electronic permittivity and Born charges", "method": {"name": "HSE06 perturbation theory, with the ions held, on the structure from r²SCAN", "program": "dft", "known_error": "In our tests of HSE06 on 19 crystals without moments, the electronic permittivity was typically 2% from the measured one, and at worst 35% too low."}, "notes": ["The indices and the reflectance, at normal incidence, hold well below the gap and above the vibrations, and the polarisability is by Clausius and Mossotti's relation. A single permittivity is a mean over directions, and the single index and the reflectance follow from the mean electronic permittivity. The principal indices are listed lowest first, and the birefringence is their spread.", "Tensors have x along a and y in the plane of a and b, and a Born tensor is that of the atom at its site's listed position, with a row for each direction of the field. An element's sites are numbered in the structure's order.", "The structure's stability wasn't tested in HSE06.", "The remaining notes are on the crystal's structure and ground state.", "The gap in r²SCAN is typically 20 to 30% too narrow, by our tests."], "structure": {"cell": {"a": 5.264, "c": 26.595}, "sites": [["Ba", "3a", 0, 0, 0], ["Sc", "6c", 0, 0, 0.4289], ["B", "6c", 0, 0, 0.27], ["O", "3b", 0, 0, 0.5], ["O", "18f", 0.0475, 0.441, 0.9379]], "relaxed_in": "r²SCAN", "starting_structure": "a calculated one from the Open Quantum Materials Database"}, "values": {"electronic_permittivity": 2.52, "refractive_index": 1.59, "principal_refractive_indices": [1.582, 1.59, 1.59], "birefringence": 0.008, "reflectance_below_the_gap": 0.052, "electronic_polarisability_Å3_per_formula_unit": 17.1, "electronic_permittivity_tensor": [[2.53, 0, 0], [0, 2.53, 0], [0, 0, 2.5]], "born_charges_e": [{"site": "Ba", "mean": 2.6, "tensor": [[2.59, 0, 0], [0, 2.59, 0], [0, 0, 2.62]]}, {"site": "Sc", "mean": 3.32, "tensor": [[2.97, 0.16, 0], [-0.16, 2.97, 0], [0, 0, 4.02]]}, {"site": "B", "mean": 2.27, "tensor": [[3.14, 0.2, 0], [-0.2, 3.14, 0], [0, 0, 0.52]]}, {"site": "O1", "mean": -2.17, "tensor": [[-0.98, 0, 0], [0, -0.98, 0], [0, 0, -4.56]]}, {"site": "O2", "mean": -1.93, "tensor": [[-2.54, -0.74, -0.44], [-0.7, -2.06, 0.02], [-0.53, 0.03, -1.19]]}]}, "ground_state": {"method": "r²SCAN", "program": "dft", "energy_above_hull_meV_per_atom": 137, "magnetic_order": "none"}, "run_times": {"this_property": ["HSE06 single point (12 atoms, 16 k-points): 12 s on 16 vCPUs (Intel Xeon).", "HSE06 DFPT permittivity and Born charges with their ground state (12 atoms, 16 k-points, further k-points of its own for the field's response): 32 s on 16 vCPUs (Intel Xeon).", "Together these used 12 vCPU-minutes."]}}